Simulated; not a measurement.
{"formula": "CaFe4Si6", "space_group": "I-42m", "property": "band gap", "method": {"name": "HSE06, without phonons or spin–orbit coupling", "program": "dft", "known_error": "In our tests on 44 magnetic insulators of 3d metals, HSE06 missed the measured gap, mostly an edge of absorption, by 0.7 eV on average, and was usually too wide."}, "notes": ["Whether the gap is direct is judged in the zone of the magnetic cell, which is twice as large as the crystal's primitive cell and folds its bands.", "HSE06 can open a false gap in a magnetic chalcogenide, pnictide or intermetallic compound of V, Cr, Fe, Co or Ni that is really a metal, or make a real gap far too wide: in one of our tests three times the measured one.", "The remaining notes are on the crystal's structure and ground state.", "r²SCAN puts the magnetic metals Cr, Fe and Co too low in energy beside many of their compounds, so one that has been made can seem unstable, most of all where that element is among its competing phases.", "r²SCAN can choose the wrong magnetic order, or give one to a crystal that really has none."], "caution": "Some of these results are doubtful; see the notes after them.", "values": {"band_gap_eV": 0.2, "gap_type": "indirect", "least_direct_gap_eV": 0.24}, "structure": {"cell": {"a": 6.032, "c": 8.43}, "sites": [["Ca", "2a", 0, 0, 0], ["Fe", "8i", 0.1591, 0.1591, 0.411], ["Si", "4c", 0, 0.5, 0], ["Si", "8i", 0.1849, 0.1849, 0.7035]], "relaxed_in": "r²SCAN", "starting_structure": "a calculated one from the Alexandria database"}, "ground_state": {"method": "r²SCAN", "program": "dft", "energy_above_hull_meV_per_atom": 164, "band_gap_eV": 0.16, "magnetic_order": "antiferromagnetic"}, "notes_on_the_results": {"notes": ["The moments change markedly in HSE06: one on Fe is 1.81 μB, against 0.96 μB in r²SCAN.", "The remaining notes are on the crystal's structure and ground state.", "In its magnetic order, a distortion strains the crystal by up to 0.4% and shifts atoms by up to 0.06 Å, which is averaged out in the structure that is given.", "Calculated moments can open a gap as narrow as this crystal's in one that is really a metal, as r²SCAN's do in TaSe₂, though a real gap may also be wider."]}, "run_times": {"this_property": ["HSE06 single point with band energies, 4 runs (22 atoms, 24 k-points, spin-polarised): from 1.8 min (bands at 7 k-points) to 2.9 min (bands at 10 k-points) on 16 vCPUs (Intel Xeon), summing to 9.6 min.", "HSE06 single point (22 atoms, 24 k-points, spin-polarised): 70 s on 16 vCPUs (Intel Xeon).", "Together these used 2.9 vCPU-hours."]}}